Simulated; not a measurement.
{"formula": "AgCdInSe3", "space_group": "Cm", "property": "point defect", "of": {"defect": "Co on In's site"}, "method": {"name": "HSE06 supercell at one k-point, with the atoms held where r²SCAN+rVV10 left them after a search in PBEsol, and corrected for its size", "program": "VASP 6.6.1, with our DFT code for the band gap and the permittivities, and pydefect 0.10.1 for the correction", "known_error": "Twelve levels of V to Ni in five semiconductors, none an oxide or halide, lay 0.2 eV too near the valence band on average and up to 0.75."}, "notes": ["Where Co has a partly filled d or f shell, its levels are less sure, since its structures and spins come from semilocal functionals, and a hybrid too can misplace such a shell.", "An electron that might trap itself beside it wasn't sought. Only the nearest neighbours are listed, so longer bonds may be left out.", "The remaining notes are on the crystal's structure and ground state.", "r²SCAN+rVV10 puts Cu's and Ag's filled d levels too high, so such a compound's gap is typically 0.6 to 1.1 eV too narrow, and can close."], "caution": "Some of these results are doubtful; see the notes after them.", "values": {"host_band_gap_eV": 0.74, "stable_charges": [0, -1], "further_charges_may_be_stable": true, "transition_levels": [{"charges": "0/-1", "above_valence_band_eV": null, "below_conduction_band_eV": null}]}, "structure": {"cell": {"a": 14.222, "b": 4.262, "c": 6.125, "beta": 115.62}, "sites": [["Ag", "2a", 0, 0, 0], ["Cd", "2a", 0.3344, 0, 0.3319], ["In", "2a", 0.6626, 0, 0.6458], ["Se", "2a", 0.1652, 0, 0.9042], ["Se", "2a", 0.4988, 0, 0.2459], ["Se", "2a", 0.831, 0, 0.5826]], "relaxed_in": "r²SCAN+rVV10", "starting_structure": "a calculated one, made by putting other elements into a structure from the Materials Project or the Crystallography Open Database and relaxing it with the learned potential PET-OMat"}, "ground_state": {"method": "r²SCAN+rVV10", "program": "our DFT code", "energy_above_hull_meV_per_atom": 14, "magnetic_order": "none"}, "notes_on_the_results": {"notes": ["Charges from +2 to −4 were calculated, in a supercell of 48 atoms whose images lie 10.5 Å apart. There, at one mean-value k-point, away from Γ, VASP relaxed 33 defect structures with PBEsol, and then, with r²SCAN+rVV10, the best at each charge that the defect held. A relaxation stops, often at its first step in the second functional, once it is predicted to gain under 4 meV more in the first or 8 meV in the second, and that gain is counted. One that runs out of steps may have up to 50 meV left. The size correction (after Kumagai and Oba) uses a static permittivity of 10.0 to 11.1 by axis, from our DFT code's perturbation theory with r²SCAN. That functional gives this crystal a direct gap of only 0.22 eV, so the permittivity is a rough one, from a coarse k-mesh that avoids the points of high symmetry.", "VASP then ran HSE06 on three of the defect's structures and on the perfect cell, with the atoms held. Those are the states that were stable in r²SCAN or might become so, with any other spin that lay lowest in PBEsol but that neither of the two could hold, and the hybrid hasn't tested any other charge. The valence-band top is the perfect cell's highest level, moved by r²SCAN's step from its k-point to the true top, and the gap of 0.7 eV is HSE06's by our DFT code.", "As the Fermi level rises through the gap, the defect's charge goes from 0 to −1. (0/−1) isn't settled: at a charge of 0, a further hole may well be held like the one before it, but this method can't show by how much. It isn't known whether the defect can turn positive.", "Counting from the valence-band top, the study from r²SCAN+rVV10's energies, in the same gap, has (0/−1) at 0.19 eV.", "At a charge of −1, with three unpaired electrons and 92% of the atoms' spin on one Co, it has 4 Se at 2.35 to 2.44 Å, where In had 4 Se at 2.55 to 2.65 Å.", "In HSE06 some of the charge is in a band at a charge of −4, so that state is left out.", "At a charge of 0, HSE06 leaves a force of 1.0 eV/Å, net of any in the perfect cell, on an atom of a localised state that misses being stable by 0.11 eV, so that state might gain up to some tenths of an eV by relaxing.", "These further numbers aren't settled. By HSE06's own states, at 0, −1 and −4, (0/−1) lies 0.08 eV inside the valence band."]}, "run_times": {"this_property": ["Our DFT code, r²SCAN single point, 2 runs (6 atoms): 9 s (60 k-points) and 12 s (243 k-points) on 4 vCPUs.", "Our DFT code, r²SCAN single point with band energies, 4 runs (6 atoms, 135 k-points): from 10 s (bands at 5 k-points) to 32 s (bands at 205 k-points) on 4 vCPUs, summing to 80 s.", "Our DFT code, HSE06 single point with band energies, 2 runs (6 atoms, 135 k-points): 2.5 min (bands at 1 k-point) and 3.6 min (bands at 5 k-points) on 16 vCPUs (AMD EPYC).", "Our DFT code, HSE06 single point (6 atoms, 135 k-points): 2.6 min on 16 vCPUs (AMD EPYC).", "Our DFT code, r²SCAN DFPT permittivity and Born charges with their ground state (6 atoms, 48 k-points): 3.6 min on 4 vCPUs (AMD EPYC).", "Our DFT code, r²SCAN DFPT Γ-point phonons with their ground state (6 atoms, 48 k-points): 4.3 min on 16 vCPUs (AMD EPYC).", "pydefect, finite-size charge corrections, 38 runs: 2 to 3 s each on 4 vCPUs, summing to 83 s.", "Its runs, timed or not, include those on the perfect crystal, and the semilocal search for the defect's structures."]}}